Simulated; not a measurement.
{"formula": "LaCuSnS3", "space_group": "Pnma", "property": "relaxed structure and formation energy", "method": {"name": "r²SCAN", "program": "dft", "known_error": "On compounds other than oxides and halides in our tests, it missed measured formation enthalpies by 0.06 eV per atom and volumes by 1.6% on average. Its competing phases and elements may have used any of our builds. Put on one zero, their energies agreed within 0.13 meV per atom in nine of ten, but about one magnetic run in fifty ended in another state."}, "notes": ["A learned potential took the relaxation's first steps, and DFT finished it. No distortion of lower symmetry was looked for, except any that an order of spins or orbitals brings, so the crystal may be unstable against one.", "The values with spin–orbit coupling rest on a further run, with no atom moved. All the others leave it out.", "The hull is built from a list of measured and predicted phases of these elements, in the same method. Most of those were relaxed by a learned potential and then loosely by DFT, which in a few left the potential's cell as it was.", "In our tests the cohesive energies of 22 transition metals missed by 0.4 eV per atom on average, and a compound carries its elements' errors in proportion.", "A label such as S1 counts that element's sites, in the structure's order.", "Our list of phases has no other structure of this formula, so none was compared.", "r²SCAN puts Cu's and Ag's filled d levels too high, so such a compound's gap is typically 0.6 to 1.1 eV too narrow, and can close."], "structure": {"cell": {"a": 8.079, "b": 4.129, "c": 15.997}, "sites": [["La", "4c", 0.2385, 0.25, 0.0411], ["Cu", "4c", 0.1267, 0.25, 0.3703], ["Sn", "4c", 0.0984, 0.25, 0.7643], ["S", "4c", 0.0118, 0.25, 0.6004], ["S", "4c", 0.194, 0.25, 0.2253], ["S", "4c", 0.3764, 0.25, 0.4373]], "relaxed_in": "r²SCAN", "before_relaxation": {"source": "a calculated one from the Open Quantum Materials Database", "space_group": "Pnma", "cell": {"a": 8.069, "b": 4.104, "c": 15.953}, "sites": [["La", "4c", 0.2418, 0.25, 0.0398], ["Cu", "4c", 0.1268, 0.25, 0.3703], ["Sn", "4c", 0.0914, 0.25, 0.7682], ["S", "4c", 0.0125, 0.25, 0.5988], ["S", "4c", 0.1909, 0.25, 0.2239], ["S", "4c", 0.381, 0.25, 0.4355]]}}, "values": {"formation_energy_eV_per_atom": -1.255, "energy_above_hull_meV_per_atom": 48, "cohesive_energy_eV_per_atom": 4.58, "band_gap_eV": 1.18, "gap_is_direct": true, "least_direct_gap_eV": 1.18, "density_g_per_cm3": 5.19, "volume_Å3_per_atom": 22.24, "magnetic_order": "none", "formation_energy_with_spin_orbit_eV_per_atom": -1.251, "band_gap_with_spin_orbit_eV": 1.14, "least_direct_gap_with_spin_orbit_eV": 1.14, "dimensions_of_bonding": 3, "is_polar": false, "nearest_neighbours_Å": {"Cu–S": 2.28, "Sn–S": 2.71, "La–S": 2.81}, "neighbours": {"La": "7 S at 2.81 to 3.16 Å and 1 Cu at 3.44 Å", "Cu": "4 S (1 at 2.28, 1 at 2.38 and 2 at 2.39 Å) and 1 La at 3.44 Å [CuS₄ tetrahedron, angles 105 to 119°]", "Sn": "5 S (1 at 2.71, 2 at 2.73 and 2 at 3.14 Å) [2 more S at 3.46 Å]", "S1": "2 Cu at 2.39 Å (119° apart), 1 Sn at 2.71 Å and 3 La (2 at 3.04 and 1 at 3.16 Å)", "S2": "1 Cu at 2.38 Å, 4 Sn (2 at 2.73 and 2 at 3.14 Å) and 1 La at 2.97 Å", "S3": "1 Cu at 2.28 Å and 3 La (2 at 2.81 and 1 at 2.95 Å)"}, "shortest_distances_of_other_pairs_Å": {"Cu–Sn": 3.47}, "lowest_mixture_of_other_formulas": [{"formula": "La3CuSnS7", "space_group": "P6_3", "share_of_atoms": 0.667, "formation_energy_eV_per_atom": -1.792, "structure_is_from": "the Materials Project"}, {"formula": "SnS", "space_group": "Pnma", "share_of_atoms": 0.222, "formation_energy_eV_per_atom": -0.488, "structure_is_from": "the Materials Project"}, {"formula": "Cu", "share_of_atoms": 0.111}], "energy_above_that_mixture_meV_per_atom": 48}, "notes_on_the_results": {"notes": ["Through its 7 S, La shares edges with 6 La, 3 Cu and 2 Sn, and corners with 4 Cu and 3 Sn. Through its 4 S, Cu shares edges with 3 La and 2 Sn, and corners with 4 La, 2 Cu (Cu–S–Cu 119°) and 2 Sn. Through its 5 S, Sn shares edges with 2 La, 2 Cu and 4 Sn, and corners with 3 La, 2 Cu and 4 Sn (Sn–S–Sn 161°).", "The formation energy is relative to double hcp La, fcc Cu, grey Sn and orthorhombic S₈.", "No moments survive from a start with parallel spins.", "The band gap is direct, at Γ."]}, "run_times": {"relaxation_and_ground_state": ["The learned potential PET-MAD, first guess at the structure, which DFT may not use (24 atoms): 15 s on 4 vCPUs (AMD EPYC).", "r²SCAN single point, 2 runs (24 atoms): 12 s (12 k-points) and 29 s (16 k-points, spin-polarised) on 4 vCPUs (AMD EPYC).", "r²SCAN single point (24 atoms, 80 k-points): 15 s on 16 vCPUs (AMD EPYC).", "r²SCAN relaxation (24 atoms, 16 k-points, 6 steps): 15 s on 16 vCPUs (AMD EPYC).", "r²SCAN single point with band energies (24 atoms, 16 k-points, bands at 42 k-points): 18 s on 16 vCPUs (AMD EPYC).", "r²SCAN single point with band energies (24 atoms, 16 k-points, bands at 5 k-points): 19 s on 4 vCPUs (AMD EPYC).", "r²SCAN+SOC single point with band energies (24 atoms, 12 k-points, bands at 12 k-points): 24 s on 16 vCPUs (AMD EPYC).", "Together these used 24 vCPU-minutes."]}}